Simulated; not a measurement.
{"formula": "Pa2Os3Si", "space_group": "R-3m", "property": "orbital make-up of the electronic states", "method": {"name": "r²SCAN, with Löwdin's projections of the states", "program": "our DFT code", "known_error": "In our tests on 61 crystals, our DFT code and VASP agreed within 0.05 eV on a centre and 1 point on a share nine times in ten, but another choice of orbitals often changes a share by 10 to 60% of itself, and typically moves a centre by 0.1 eV, or by 0.3 for an early metal's d and 0.7 for a metal's p."}, "notes": ["Our DFT code projects the states on free atoms' orbitals, made orthogonal by Löwdin's method, and our own script averages over energy, so counts and shares are approximate.", "A shell's centre is the mean energy of the middle 80% of its filled states, over all its element's atoms, and its marks are the means around their 10% and 90% points. Its count includes its share of the bonds, so a formally empty shell has one too.", "Energies are from the Fermi level, and states are counted down to −12 eV, or −17 for Pa 6d and Si 3p. A shell may have gaps between its marks, so its centre is a mean and needn't be a level. Weight in a distant band can pull a mark far out, and the centre too.", "In reality the 5f states of Pa are much changed by spin–orbit coupling and by correlation, which are left out, so their figures are only a rough guide.", "Densities of states are of both spins, and are converged to about 5%, except beside narrow peaks and in dips. Those at the Fermi level are averaged over about 0.1 eV, so beside a steep edge they take in its tail.", "The rest of the states lies in shells that aren't named, such as most elements' outer s, or in no orbital, as between the atoms. Most metals' empty p shells aren't projected on, so their neighbours' counts and shares take in part of that weight.", "The d shell of Pa is wide enough to take in part of the neighbours' states, so its weight in the filled states and at the Fermi level can be too high.", "These states are calculated without spin–orbit coupling, which would split Os 5d.", "The remaining notes are on the crystal's structure and ground state.", "Few compounds of Pa have been made, so a missing competing phase is likelier than usual.", "DFT can miss strong correlation in the 5f bands of protactinium, so the real states at the Fermi level may be quite different."], "structure": {"cell": {"a": 5.601, "c": 11.507}, "sites": [["Pa", "6c", 0, 0, 0.3756], ["Os", "9d", 0.5, 0, 0.5], ["Si", "3a", 0, 0, 0]], "relaxed_in": "r²SCAN", "starting_structure": "a calculated one from the Alexandria database"}, "values": {"filled_shells": {"Pa 6d": {"electrons_per_atom": 3.0, "centre_eV": -3.12, "lower_mark_eV": -6.1, "upper_mark_eV": -0.6}, "Pa 5f": {"electrons_per_atom": 1.7, "centre_eV": -1.4, "lower_mark_eV": -3.8, "upper_mark_eV": -0.1}, "Os 5d": {"electrons_per_atom": 6.9, "centre_eV": -2.69, "lower_mark_eV": -5.1, "upper_mark_eV": -0.6}, "Si 3p": {"electrons_per_atom": 2.6, "centre_eV": -4.21, "lower_mark_eV": -6.5, "upper_mark_eV": -1.2}}, "states_at_the_fermi_level_per_eV_per_atom": 1.0, "mean_states_per_eV_per_atom_in_ranges_from_the_fermi_level": {"−1.5 to 0 eV": 1.03, "−0.3 to 0 eV": 1.45, "0 to 0.3 eV": 0.51, "0 to 1.5 eV": 1.21}, "shares_at_the_fermi_level_percent": {"Pa 5f": 39, "Os 5d": 33, "Pa 6d": 13, "Si 3p": 3, "the rest": 11}, "states_at_the_fermi_level_per_eV_per_atom_of_its_element": {"Pa 6d": 0.39, "Pa 5f": 1.17, "Os 5d": 0.67, "Si 3p": 0.18}}, "ground_state": {"method": "r²SCAN", "program": "our DFT code", "energy_above_hull_meV_per_atom": 22, "magnetic_order": "none"}, "notes_on_the_results": {"notes": ["Within 1.5 eV of the Fermi level the density of states, per eV and atom and averaged over about 0.1 eV, is highest (2.30) at +1.10 eV. It stays above half of that from +0.83 to +1.43 eV. Within 1.5 eV of the Fermi level it is lowest (0.39) at +0.20 eV."]}, "run_times": {"this_property": ["Our DFT code, r²SCAN single point with density of states (6 atoms, 8×8×8 k-mesh, 15×15×15 k-mesh for the density of states): 24 s on 16 vCPUs (Intel Xeon)."]}}